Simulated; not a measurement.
{"formula": "FeCo7", "space_group": "Fm-3m", "property": "magnetic ground state among collinear orders", "method": {"name": "r²SCAN", "program": "dft", "known_error": "On metals of V to Ni other than oxides and halides in our tests, it told rightly whether a magnet has a net moment or is an antiferromagnet in 82 of 96, made strong magnets' net moments 14% too large on average, and gave moments to 13 of 22 that have no magnetic order. Its competing phases and elements may have used one too. Put on one zero, their energies agreed within 0.13 meV per atom in nine of ten, but about one magnetic run in fifty ended in another state."}, "notes": ["The moments are spins alone, and a site's is that within a sphere whose radius is about 0.4 of its atom's shortest bond.", "A label such as Co1 counts that element's sites, in the structure's order.", "Moments that are too large can reverse the polarisation's sign, as they do in iron.", "r²SCAN puts the magnetic metals Cr, Fe and Co too low in energy beside many of their compounds, so one that has been made can seem unstable, most of all where that element is among its competing phases.", "In our tests r²SCAN made most magnetic metals' net moments too large, a few by over half. A weak moment can be several times too large, and even a large one may not be real."], "caution": "Some of these results are doubtful; see the notes after them.", "values": {"magnetic_order": "ferromagnetic", "kind_of_order_is_decided_in_this_method": true, "net_moment_μB_per_formula_unit": 15.49, "magnetisation_T": 2.06, "site_moments_μB": {"Fe": 2.93, "Co1": 1.93, "Co2": 1.92}, "spin_polarisation_at_fermi_level_percent": -59, "list_of_orders": [{"order": "parallel spins", "energy_meV_per_magnetic_atom": 0}, {"order": "spins opposed in none of the Co2–Fe pairs at 2.49 Å and all of the Co1–Co2 pairs at 2.49 Å", "energy_meV_per_magnetic_atom": 162}, {"order": "spins opposed in 1/4 of the Co2–Fe pairs at 2.49 Å and 1/4 of the Co1–Co2 pairs at 2.49 Å", "energy_meV_per_magnetic_atom": 204}, {"order": "Co opposed to Fe (spins opposed in all of the Co2–Fe pairs at 2.49 Å and none of the Co1–Co2 pairs at 2.49 Å) (1.0 μB on Fe)", "energy_meV_per_magnetic_atom": 205}]}, "structure": {"cell": {"a": 7.051}, "sites": [["Fe", "4a", 0, 0, 0], ["Co", "4b", 0.5, 0.5, 0.5], ["Co", "24d", 0, 0.25, 0.25]], "relaxed_in": "r²SCAN", "starting_structure": "a calculated one from the Alexandria database"}, "ground_state": {"method": "r²SCAN", "program": "dft", "energy_above_hull_meV_per_atom": 43}, "notes_on_the_results": {"notes": ["By their coarse meshes of k-points, the list's energies can be several meV off.", "The polarisation is averaged over about 0.1 eV, and is negative since it favours the minority spin.", "This is the lowest state found from 11 collinear starts. The list's distances and energies, per Fe or Co atom, are from rougher runs with fewer k-points, on the structure relaxed from parallel spins. The list leaves out further states, from +297 up."]}}